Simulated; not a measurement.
{"formula": "Ti4Ni2O", "space_group": "Fd-3m", "property": "relaxed structure and ground state", "method": {"name": "rev-vdW-DF2", "program": "VASP 6.6.1", "in_general": "The crystal is relaxed with density functional theory in VASP, a plane-wave PAW code, using rev-vdW-DF2, a nonlocal van der Waals functional, with spin. DFT starts from a learned potential's guess (PET-MAD or PET-OMat) where that lies near the starting structure, and from the starting structure too where the guess goes far. A few collinear magnetic orders are tried wherever a moment survives, and the relaxation keeps the starting symmetry unless such an order lowers it. All this is at 0 K, for perfectly ordered crystals, without zero-point energy, spin–orbit coupling or a Hubbard U. VASP gives the energies, forces and stresses, and our own optimiser moves the atoms and the cell, with the stress corrected for the finite cutoff."}, "structure": {"origin_choice": 2, "cell": {"a": 11.252}, "sites": [["Ti", "16c", 0, 0, 0], ["Ti", "48f", 0.4424, 0.125, 0.125], ["Ni", "32e", 0.212, 0.212, 0.212], ["O", "16d", 0.5, 0.5, 0.5]], "relaxed_in": "rev-vdW-DF2", "starting_structure": "a measured one from the Crystallography Open Database", "before_relaxation": {"space_group": "Fd-3m", "origin_choice": 2, "cell": {"a": 11.328}, "sites": [["Ti", "16c", 0, 0, 0], ["Ti", "48f", 0.437, 0.125, 0.125], ["Ni", "32e", 0.209, 0.209, 0.209], ["O", "16d", 0.5, 0.5, 0.5]]}}, "values": {"volume_Å3_per_atom": 12.72, "density_g_per_cm3": 6.06, "formation_energy_eV_per_atom": -1.137, "band_gap_eV": 0.0, "magnetic_order": "ferromagnetic", "net_spin_moment_μB_per_formula_unit": 0.43, "largest_atomic_spin_moment_μB": 0.06}, "measured": ["Measured at an unlisted temperature: a = 11.328 Å (Transactions of the Metallurgical Society of AIME 227, 674, 1963; COD 1527849). The relaxed volume is 2.0% smaller. In the measured cell, the relaxed fractional coordinates put every atom within 0.07 Å of its measured place. One Ni atom's 3 nearest Ni in the measured crystal lie at a mean of 2.69 Å, and in the relaxed one the same atoms lie at a mean of 2.77 Å. Either the calculation or the measurement may be at fault, since published coordinates are often much less sure than the cell."], "notes_on_the_results": {"notes": ["Relaxed Ti₄Ni₂O: space group Fd-3m, 28 atoms in the primitive cell, 12.72 Å³ per atom, 6.06 g/cm³", "Neighbours: Ti1 has 6 Ni at 2.46 Å and 6 Ti at 2.94 Å [icosahedron]. Ti2 has 2 O at 2.09 Å (144° apart), 4 Ni (2 at 2.60 and 2 at 2.94 Å) and 10 Ti (4 at 2.91, 2 at 2.94 and 4 at 3.01 Å). Ni has 9 Ti (3 at 2.46, 3 at 2.60 and 3 at 2.94 Å) and 3 Ni at 2.77 Å. O has 6 Ti at 2.09 Å [OTi₆ octahedron].", "Formation energy: −1.137 eV per atom, from ω-Ti (space group P6/mmm; rev-vdW-DF2 puts this form 11 meV per atom lower than hcp Ti), ferromagnetic fcc Ni (space group Fm-3m) and O₂ molecules.", "Magnetism: undecided, since the lowest states are too close to rank with confidence. One has no moments, and the results here are for another, which is ferromagnetic, with a net moment of 0.43 μB per formula unit (μ₀M = 0.056 T). The pairs that O bridges at over 140° are Ti–O–Ti at 4.18 Å (180°). The moments within atomic spheres, whose radii are about 0.4 of each atom's shortest bond and so grow with it, are Ti2 0.06, Ni 0.05 μB. DFT often gives a metal weak moments that the real one lacks, so these may not be real.", "No state is clearly lower than this one, of those found from eight collinear starts. On the structure relaxed from parallel spins, rougher runs with fewer k-points give the states these energies in meV per magnetic atom: parallel, 0; no moments, +0.2. With the full k-points, and relaxed only where that promised a gain, the best other state lies within 0.1 meV per magnetic atom of it. One rougher run, whose opposed spins are slight within the atomic spheres, ended 1.2 meV per magnetic atom below parallel spins, and isn't counted among the other states. The atoms that count as magnetic here are 3/4 of the Ti and all of the Ni.", "Band gap (rev-vdW-DF2): none, so it is a metal. The density of states at the Fermi level, averaged over about 0.1 eV, is 1.29 per eV per atom. Its spin polarisation is 22%, in favour of the majority spin."]}, "run_times": {"this_calculation": ["VASP, rev-vdW-DF2 single point, 11 runs: from 2.7 min (28 atoms, 4×4×4 k-mesh, light settings) to 97 min (56 atoms, 32 k-points, spin-polarised, light settings) on 32 vCPUs, summing to 3.0 h.", "The learned potential PET-OMat, finite-difference Hessian to precondition DFT's relaxation (28 atoms): 12 s on 4 vCPUs (AMD EPYC).", "VASP, rev-vdW-DF2 relaxation (28 atoms, 4×4×4 k-mesh, spin-polarised, 4 steps): 23 min on 32 vCPUs (Intel Xeon).", "VASP, rev-vdW-DF2 single point with band energies (28 atoms, 5×5×5 k-mesh, bands at 32 k-points, spin-polarised): 34 min on 32 vCPUs (Intel Xeon).", "Together these used 127 vCPU-hours."]}}